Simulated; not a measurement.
{"material": "amorphous Ta₆₂Si₃₈", "nominal_atomic_percent": {"Si": 38.0, "Ta": 62.0}, "how_its_cells_were_made": "The learned potential PET-MAD-S 1.6 cooled 6 melts of about 100 atoms (starting temperature 2800 to 3100 K) at 31 to 34 K/ps, with its pressure corrected to DFT's, to 45% of their starting temperature, and then to 300 K in a few ps. VASP, in r²SCAN at one k-point, without spin, then relaxed each glass's atoms and volume at 0 K. So fast a quench leaves more disorder than a real glass has, and the composition may really crystallise or unmix.", "cell": "Number 4 of 6. One cell's values scatter about the glass's.", "atoms_in_the_cell": {"Si": 38, "Ta": 62}, "structure": {"method": "A learned potential's quench, relaxed in r²SCAN by VASP.", "cubic_cell_side_angstrom": 11.785, "positions_angstrom": {"Si": [[5.69, 6.67, 8.26], [10.88, 4.76, 10.6], [11.72, 6.75, 4.8], [4.27, 9.84, 6.08], [7.41, 11.59, 7.51], [6.15, 5.9, 3.64], [4.16, 8.81, 8.32], [5.8, 10.82, 2.67], [9.54, 9.31, 1.41], [1.89, 11.69, 0.7], [3.63, 6.24, 4.02], [7.85, 8.84, 4.88], [7.97, 1.09, 4.77], [0.39, 10.61, 5.44], [11.36, 11.66, 10.74], [2.89, 3.71, 10.73], [7.96, 2.55, 0.05], [5.3, 10.83, 10.85], [0.93, 9.46, 2.56], [11.55, 2.6, 7.99], [0.91, 1.45, 5.76], [9.35, 0.05, 9.03], [8.83, 4.62, 6.08], [6.42, 2.4, 2.35], [2.51, 0.57, 8.57], [11.71, 6.14, 7.33], [0.45, 9.47, 9.32], [5.04, 2.11, 4.42], [9.4, 8.94, 8.22], [7.12, 6.8, 0.02], [3.76, 10.69, 3.88], [9.6, 2.97, 4.58], [11.61, 6.83, 2.01], [2.38, 3.3, 6.9], [11.18, 1.87, 0.62], [3.15, 7.66, 11.36], [3.29, 5.08, 0.86], [3.69, 5.27, 8.1]], "Ta": [[9.46, 7.22, 6.33], [4.55, 4.1, 2.77], [1.99, 5.74, 6.03], [9.7, 6.92, 0.34], [7.52, 10.22, 9.71], [7.94, 7.18, 9.33], [8.01, 7.53, 2.61], [9.09, 2.04, 7.07], [6.96, 9.4, 0.76], [11.71, 2.52, 3.2], [11.71, 0.04, 7.85], [4.92, 11.32, 8.31], [11.6, 4.04, 5.81], [6.39, 0.51, 0.74], [2.15, 10.05, 7.41], [1.13, 5.82, 11.58], [3.51, 0.91, 6.07], [0.71, 8.7, 0.05], [9.75, 5.43, 3.6], [2.49, 3.02, 4.34], [10.53, 0.55, 4.62], [9.83, 4.65, 8.3], [6.18, 11.14, 5.21], [4.19, 2.69, 8.64], [7.14, 3.66, 4.51], [11.16, 11.35, 1.8], [5.07, 6.91, 1.46], [6.23, 1.84, 6.68], [6.62, 8.96, 7.23], [2.85, 10.13, 10.23], [10.62, 4.35, 1.25], [6.98, 1.42, 9.6], [2.43, 7.45, 2.06], [8.25, 4.73, 10.61], [1.19, 4.55, 8.89], [11.76, 8.57, 6.85], [6.92, 6.33, 6.02], [2.04, 7.3, 8.93], [4.68, 4.34, 5.78], [5.42, 8.37, 10.38], [3.9, 9.84, 1.11], [5.35, 3.17, 0.0], [10.93, 7.15, 9.47], [7.48, 4.71, 1.65], [8.96, 0.05, 0.04], [2.02, 2.67, 1.25], [4.14, 7.29, 6.32], [8.97, 1.89, 2.35], [9.97, 2.32, 10.07], [4.06, 1.04, 2.31], [1.29, 5.08, 3.07], [8.36, 10.86, 3.12], [2.19, 8.68, 4.67], [5.36, 8.51, 3.87], [1.09, 1.87, 10.31], [9.96, 9.48, 10.72], [6.76, 4.15, 8.23], [9.37, 10.54, 6.21], [1.57, 0.14, 3.44], [5.06, 5.57, 10.48], [10.44, 8.92, 3.94], [3.76, 1.04, 10.99]]}}, "density": {"method": "The volume that VASP's r²SCAN gave after the learned potential's quench.", "known_error": "Against 31 measured amorphous metals it was 3% high on average, and its root-mean-square error in a change was 9%.", "g_per_cm3": 12.5}, "resistivity": {"method": "Calculated by the Kubo–Greenwood formula, in r²SCAN without spin, by our plane-wave PAW DFT code, at 500 eV on a shifted 3×3×3 mesh. The formula's delta function is broadened to a half-width of 0.1 eV at 1/e of its height. The conductivity is averaged over the axes. The structure is VASP's relaxed one, with no thermal motion, so the temperature enters only by the Fermi function. Spin–orbit coupling, localisation beyond the cell, and a real sample's impurities, voids and surfaces are left out.", "known_error": "It narrowly missed our bar on 93 measured amorphous metals with under 40% of Mn, Fe and Co. It was about 10% low on average, and the root-mean-square error of the logarithm was 26% (32% among films), against 53% for one constant. By a split made afterwards, the 71 that are based on transition metals give 21% against 28%, with 83% of clearly different pairs in the right order, where our bar is 85%. All ten that measure over 300 µΩ cm came out at 0.4 to 0.7 of that. Only one of the 93 held nitrogen, and none was a boride or phosphide of an early transition metal.", "cautions": ["Some of these results are doubtful; see the notes after them."], "at_300_k_microohm_cm": 202.0, "at_other_broadenings_microohm_cm": {"0.05 eV": 235.0, "0.2 eV": 188.0, "0.4 eV": 182.0}, "notes_on_the_results": {"cautions": ["In this cell, the program found no broadening at which the conductivity is level at 300 K.", "The ten checked alloys that were calculated at over 200 µΩ cm came out at 0.5 to 1.4 of their measured values, and mostly too low."]}}, "density_of_states": {"method": "Our sums over the same levels, in r²SCAN without spin, by our plane-wave PAW DFT code, each broadened by exp(−x²/s²) with s = 0.15 eV, and counting both spins.", "known_error": "It wasn't checked against measurements. A measured Sommerfeld coefficient is larger than the bare one, by the electrons' coupling to vibrations and spins.", "at_the_fermi_level_per_ev_and_atom": 0.48}, "run_times": ["r²SCAN ground state and Kubo–Greenwood sums in our DFT code (100 atoms): 211 s on 16 vCPUs (AMD EPYC)."]}